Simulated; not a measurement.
{"formula": "PbTe", "space_group": "Fm-3m", "property": "Seebeck coefficient against doping and temperature", "of": {"carriers": "holes"}, "method": {"name": "Boltzmann equation at a constant relaxation time, on r²SCAN's bands with spin–orbit coupling and without rVV10", "program": "The DFT code and BoltzTraP2 26.3.1", "known_error": "In our tests on six undoped semimetals at 300 K, it had the wrong sign in four, and missed the measured coefficients by 9 to 177 μV/K. In our tests on 18 doped crystals with gaps under 1 eV in r²SCAN, it missed 76 measured coefficients by 24 μV/K in the median, and nine in ten by under 100."}, "notes": ["BoltzTraP2 interpolated the bands from 254 k-points that symmetry leaves distinct, and misses further points near the edges by about 3 meV.", "The undoped values hang on the gap, and the coefficient above all on the assumption that electrons and holes have the same relaxation time.", "Each mass is that of one parabolic band with as many holes and the same conductivity or Seebeck coefficient. Those are of the holes alone, and count the undoped crystal's own among them.", "While one sign of carrier conducts, the coefficient depends on how the relaxation time changes with energy, and not on its length. The second set of values has scattering in proportion to the density of states, which in doped crystals missed measurements by more, nearly always falling short, and sometimes had the wrong sign.", "Doping only moves the Fermi level in the static crystal's bands, which is crude at 10²¹ per cm³. Phonon drag and polarons are left out, and whether the crystal can be so doped or so heated isn't calculated.", "The remaining notes are on the crystal's structure and ground state.", "The ground state's two gaps alone don't show whether spin–orbit coupling has inverted the bands.", "Without spin–orbit coupling, the gap in r²SCAN+rVV10 of a compound of Pb, Bi or Po can be far wider than the real one, as it is in PbTe and Bi₂Te₃.", "With spin–orbit coupling a gap in r²SCAN+rVV10 is usually too narrow, unless the bands are inverted, so it needn't be nearer the real one than the gap without."], "caution": "Some of these results are doubtful; see the notes after them.", "values": {"net_doping_per_cm3": [1e+18, 1e+19, 1e+20, 1e+21], "seebeck_coefficient_microvolt_per_K": {"300 K": [242, 150, 143, 51], "600 K": [21, 244, 229, 102], "900 K": [7, 81, 269, 147]}, "seebeck_coefficient_with_scattering_by_density_of_states_microvolt_per_K": {"300 K": [136, 35, -35, 24], "600 K": [-81, 5, 9, 21], "900 K": [-72, -69, -3, 19]}, "conductivity_over_relaxation_time_1e18_per_ohm_m_s": {"300 K": [0.53, 3.6, 20, 130], "600 K": [2.0, 2.8, 17, 120], "900 K": [6.1, 6.0, 15, 110]}, "undoped_seebeck_coefficient_microvolt_per_K": {"300 K": -30, "600 K": -17, "900 K": -1}, "undoped_seebeck_coefficient_with_scattering_by_density_of_states_microvolt_per_K": {"300 K": -85, "600 K": -88, "900 K": -72}, "undoped_conductivity_over_relaxation_time_1e18_per_ohm_m_s": {"300 K": 0.25, "600 K": 2.0, "900 K": 6.1}, "undoped_carriers_of_each_sign_per_cm3": {"300 K": 2e+17, "600 K": 3.1e+18, "900 K": 1.4e+19}, "fermi_level_below_the_valence_band_top_eV": {"300 K": [-0.01, 0.06, 0.17, 0.31], "600 K": [-0.08, -0.02, 0.11, 0.29], "900 K": [-0.12, -0.1, 0.04, 0.26]}, "conductivity_mass_in_electron_masses": {"300 K": [0.058, 0.079, 0.14, 0.21], "600 K": [0.13, 0.13, 0.17, 0.23], "900 K": [0.19, 0.19, 0.2, 0.26]}, "seebeck_mass_in_electron_masses": {"300 K": [0.2, 0.28, 1.2, 1.7], "600 K": [0.75, 0.82, 1.3, 1.8], "900 K": [1.4, 1.4, 1.6, 2.0]}, "highest_power_factor_over_relaxation_time_1e10_W_per_m_K2_s": {"300 K": 65, "600 K": 140, "900 K": 240}, "doping_at_that_power_factor_per_cm3": {"300 K": 3e+20, "600 K": 5e+20, "900 K": 1e+21}, "seebeck_coefficient_at_that_power_factor_microvolt_per_K": {"300 K": 113, "600 K": 143, "900 K": 147}, "gap_of_these_bands_eV": 0.1}, "structure": {"cell": {"a": 6.492}, "sites": [["Pb", "4a", 0, 0, 0], ["Te", "4b", 0.5, 0.5, 0.5]], "relaxed_in": "r²SCAN+rVV10", "starting_structure": "a measured one from the Crystallography Open Database"}, "ground_state": {"method": "r²SCAN+rVV10", "program": "dft", "energy_above_hull_meV_per_atom": 0, "magnetic_order": "none"}, "notes_on_the_results": {"notes": ["The undoped crystal's own electrons and holes change the coefficient by 10 μV/K or more up to 10¹⁸ per cm³ at 300 K, up to 10¹⁹ at 600 K and up to 10²⁰ at 900 K, and the second set's often at heavier doping and lower temperature too. Those values hang on the gap, and on giving electrons and holes the same relaxation time. r²SCAN usually makes a gap too narrow. HSE06 gives these bands a gap of 0.20 eV.", "The bands have a gap of 0.10 eV, against a gap of 1.05 eV without spin–orbit coupling. A narrow gap or an overlap can change much with the method, and these results with it.", "Within 0.3 eV of their top, the valence bands have maxima at L (4 valleys) and at a point near k = (0.37, 0.37, 0) (12 valleys, 0.19 eV lower). Here k is in the reciprocal axes of the conventional cell. Valleys with a barrier of under 15 meV between them count as one.", "The highest power factor is sought among the dopings of 10¹⁷ to 10²¹ per cm³ that give the coefficient the carriers' own sign, and leave the Fermi level within 0.5 eV of the gap. At 900 K it is still rising at one of those limits."]}, "run_times": {"this_property": ["r²SCAN single point, 2 runs (2 atoms): 1 s (5×5×5 k-mesh) and 2 s (8×8×8 k-mesh) on 4 vCPUs (Intel Xeon).", "r²SCAN single point with band energies, 2 runs (2 atoms, 5×5×5 k-mesh): 1 s (bands at 13 k-points) and 2 s (bands at 47 k-points) on 4 vCPUs (Intel Xeon).", "r²SCAN+SOC single point with band energies, 4 runs (2 atoms, 5×5×5 k-mesh): from 8 s (bands at 29 k-points) to 18 s (bands at 92 k-points) on 4 vCPUs (AMD EPYC), summing to 56 s.", "BoltzTraP2, band interpolation and Boltzmann transport (2 atoms, 3 bands, 254 irreducible k-points): 13 s on 4 vCPUs (AMD EPYC).", "BoltzTraP2, band interpolation and search for valleys (2 atoms, 3 bands, 254 irreducible k-points): 12 s on 4 vCPUs (AMD EPYC).", "Together these used 5.8 vCPU-minutes."]}}